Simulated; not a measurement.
{"formula": "Sc8MgNi2", "space_group": "C2/m", "property": "orbital make-up of the electronic states", "method": {"name": "r²SCAN, with Löwdin's projections of the states", "program": "our DFT code", "known_error": "In our tests on 61 crystals, our DFT code and VASP agreed within 0.05 eV on a centre and 1 point on a share nine times in ten, but another choice of orbitals often changes a share by 10 to 60% of itself, and typically moves a centre by 0.1 eV, or by 0.3 for an early metal's d and 0.7 for a metal's p."}, "notes": ["Our DFT code projects the states on free atoms' orbitals, made orthogonal by Löwdin's method, and our own script averages over energy, so counts and shares are approximate.", "A shell's centre is the mean energy of the middle 80% of its filled states, over all its element's atoms, and its marks are the means around their 10% and 90% points. Its count includes its share of the bonds, so a formally empty shell has one too.", "Energies are from the Fermi level, and states are counted down to −12 eV, or −17 for Sc 3d. A shell may have gaps between its marks, so its centre is a mean and needn't be a level. Weight in a distant band can pull a mark far out, and the centre too.", "Densities of states are of both spins, and are converged to about 5%, except beside narrow peaks and in dips. Those at the Fermi level are averaged over about 0.1 eV, so beside a steep edge they take in its tail.", "The rest of the states lies in shells that aren't named, such as most elements' outer s, or in no orbital, as between the atoms. Most metals' empty p shells aren't projected on, so their neighbours' counts and shares take in part of that weight.", "The d shell of Sc is wide enough to take in part of the neighbours' states, so its weight in the filled states and at the Fermi level can be too high.", "The remaining notes are on the crystal's structure and ground state.", "r²SCAN can give a metal moments that are too large, or that the real one lacks, and can choose the wrong order."], "structure": {"cell": {"a": 16.446, "b": 3.302, "c": 9.096, "beta": 102.35}, "sites": [["Sc", "4i", 0.1572, 0, 0.5162], ["Sc", "4i", 0.1728, 0, 0.8988], ["Sc", "4i", 0.3473, 0, 0.7946], ["Sc", "4i", 0.4776, 0, 0.3191], ["Mg", "2a", 0, 0, 0], ["Ni", "4i", 0.2736, 0, 0.2752]], "relaxed_in": "r²SCAN", "starting_structure": "a calculated one from the Alexandria database"}, "values": {"filled_shells": {"Sc 3d": {"electrons_per_atom": 1.9, "centre_eV": -1.2, "lower_mark_eV": -2.8, "upper_mark_eV": -0.2}, "Ni 3d": {"electrons_per_atom": 8.8, "centre_eV": -2.38, "lower_mark_eV": -2.9, "upper_mark_eV": -1.7}}, "states_at_the_fermi_level_per_eV_per_atom": 0.73, "mean_states_per_eV_per_atom_in_ranges_from_the_fermi_level": {"−1.5 to 0 eV": 0.89, "−0.3 to 0 eV": 1.0, "0 to 0.3 eV": 0.84, "0 to 1.5 eV": 1.24}, "shares_at_the_fermi_level_percent": {"Sc 3d": 76, "Ni 3d": 5, "the rest": 18}, "states_at_the_fermi_level_per_eV_per_atom_of_its_element": {"Sc 3d": 0.77, "Ni 3d": 0.21}}, "ground_state": {"method": "r²SCAN", "program": "our DFT code", "energy_above_hull_meV_per_atom": 38, "magnetic_order": "antiferromagnetic"}, "notes_on_the_results": {"notes": ["Within 1.5 eV of the Fermi level the density of states, per eV and atom and averaged over about 0.1 eV, is highest (1.56) at the upper end of that range. Within 1.5 eV of the Fermi level it is lowest (0.61) at −1.20 eV."]}, "run_times": {"this_property": ["Our DFT code, r²SCAN single point with density of states (22 atoms, 11×11×11 k-mesh, 20×20×20 k-mesh for the density of states, spin-polarised): 46 min on 32 vCPUs (AMD EPYC)."]}}